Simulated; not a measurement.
{"formula": "CaFe3Si4O12", "space_group": "C2", "property": "phonon spectrum", "method": {"name": "harmonic phonons by finite displacements in r²SCAN+U", "program": "Our DFT code for the forces and phonopy 4.13 for the interpolation, with our own scripts for the force constants and sums", "known_error": "In our tests of r²SCAN, 11 of 136 crystals with a measured structure had an imaginary mode, and in 7 crystals whose lowest mode was at 20i to 73i cm⁻¹, VASP's lay within 9 cm⁻¹ of it."}, "notes": ["The force constants are from frozen waves at 6 distinct wavevectors, on a superlattice that is at least 10 Å across.", "The LO–TO splitting is from Born charges and ε∞ found by perturbation theory in our DFT code with PBEsol+U, on the crystal as relaxed in PBEsol+U, with a U of 3.5 eV on Fe, so the longitudinal modes and the highest frequency are less sure than the rest.", "The optical frequencies at Γ are without the shift of the longitudinal modes.", "The zone's boundary is listed only where a wave doubles the cell.", "The dispersion's lines are in the reciprocal axes of the conventional cell, and run from Γ up to the wave that doubles the primitive cell. A point with * is interpolated, which is least sure for the lowest branches, and can make a real mode imaginary. At ζ = 0 the longitudinal modes have their shift for that direction.", "A negative frequency is an imaginary one.", "Wavevectors q are in the reciprocal axes of the conventional cell.", "The remaining notes are on the crystal's structure and ground state.", "In our tests on oxides, the gap in r²SCAN with a U missed measured ones by 0.5 eV on average, and was about as often too wide as too narrow.", "r²SCAN+U can choose the wrong magnetic order, or give one to a crystal that really has none."], "caution": "Some of these results are doubtful; see the notes after them.", "values": {"has_imaginary_modes": true, "most_imaginary_frequency_cm-1": -314, "most_imaginary_at": "q = (1, 0, 0)", "highest_frequency_cm-1": 1121, "optical_frequencies_at_gamma_cm-1": [-77, 120, 126, 135, 140, 144, 159, 166, 168, 177, 180, 203, 216, 231, 254, 256, 266, 274, 281, 283, 302, 304, 318, 319, 343, 350, 363, 383, 385, 404, 426, 430, 458, 458, 483, 485, 503, 504, 508, 525, 542, 619, 652, 710, 736, 860, 876, 901, 905, 928, 972, 981, 992, 996, 998, 1014, 1040], "highest_longitudinal_frequency_at_gamma_cm-1": 1101, "frequencies_at_zone_boundary_cm-1": {"q = (1, 0, 0)": [-314, 68, 106, 116, 116, 125, 131, 151, 152, 159, 171, 181, 183, 191, 214, 215, 235, 242, 251, 262, 268, 279, 291, 306, 311, 328, 338, 360, 363, 369, 393, 398, 406, 412, 430, 443, 461, 473, 486, 498, 502, 513, 523, 564, 634, 655, 722, 726, 884, 901, 902, 908, 915, 942, 961, 967, 995, 1007, 1033, 1121], "q = (1/2, 1/2, 0)": [-221, 77, 81, 99, 104, 121, 130, 147, 150, 154, 164, 168, 182, 196, 208, 224, 236, 239, 251, 257, 270, 287, 293, 304, 313, 322, 342, 348, 363, 369, 382, 389, 407, 417, 433, 455, 459, 477, 493, 495, 507, 516, 538, 547, 628, 654, 720, 730, 876, 880, 903, 905, 944, 962, 973, 982, 997, 1009, 1030, 1106], "q = (1, 0, 1/2)": [-192, 107, 119, 127, 138, 142, 151, 159, 162, 167, 179, 190, 200, 207, 214, 227, 245, 251, 260, 268, 281, 285, 292, 300, 310, 312, 320, 343, 363, 366, 396, 401, 410, 419, 437, 441, 450, 452, 474, 489, 526, 538, 545, 552, 634, 649, 684, 700, 891, 898, 914, 922, 935, 955, 975, 987, 1005, 1012, 1020, 1061], "q = (1/2, 1/2, 1/2)": [-34, 98, 99, 123, 131, 139, 144, 150, 159, 174, 179, 190, 200, 205, 226, 231, 234, 244, 260, 273, 283, 287, 291, 297, 311, 319, 321, 340, 363, 373, 383, 399, 418, 421, 425, 432, 456, 461, 479, 489, 528, 534, 544, 553, 647, 652, 686, 693, 882, 897, 906, 916, 958, 976, 978, 982, 1010, 1013, 1025, 1050], "q = (0, 0, 1/2)": [84, 97, 108, 115, 124, 137, 140, 144, 175, 179, 190, 199, 207, 208, 222, 223, 245, 249, 260, 263, 273, 277, 298, 301, 313, 314, 330, 338, 357, 376, 397, 406, 412, 419, 424, 424, 443, 455, 497, 501, 524, 525, 556, 562, 648, 655, 687, 690, 873, 892, 910, 916, 953, 977, 981, 984, 1022, 1028, 1033, 1033]}, "dispersion_cm-1": {"(ζ, 0, 0)": {"ζ = 0": [-53, 0, 0, 0, 120, 126, 136, 141, 144, 166, 168, 168, 177, 180, 203, 219, 231, 254, 257, 266, 281, 283, 287, 302, 304, 319, 343, 350, 361, 363, 383, 389, 404, 426, 430, 458, 461, 485, 485, 503, 504, 508, 525, 543, 635, 652, 710, 736, 862, 876, 901, 905, 947, 981, 986, 992, 996, 1002, 1040, 1096], "ζ = 1/2*": [-225, 61, 71, 104, 118, 122, 130, 142, 150, 153, 165, 170, 190, 193, 206, 215, 228, 241, 252, 260, 268, 287, 295, 302, 319, 329, 340, 354, 361, 370, 387, 395, 407, 415, 424, 454, 465, 471, 487, 498, 506, 511, 526, 554, 636, 652, 714, 733, 875, 880, 902, 905, 944, 957, 974, 976, 996, 1006, 1036, 1113], "ζ = 1": [-314, 68, 106, 116, 116, 125, 131, 151, 152, 159, 171, 181, 183, 191, 214, 215, 235, 242, 251, 262, 268, 279, 291, 306, 311, 328, 338, 360, 363, 369, 393, 398, 406, 412, 430, 443, 461, 473, 486, 498, 502, 513, 523, 564, 634, 655, 722, 726, 884, 901, 902, 908, 915, 942, 961, 967, 995, 1007, 1033, 1121]}, "(0, ζ, 0)": {"ζ = 0": [-77, 0, 0, 0, 120, 126, 135, 140, 144, 159, 166, 168, 177, 187, 216, 220, 231, 254, 256, 267, 274, 283, 294, 304, 307, 318, 322, 344, 350, 364, 384, 385, 404, 427, 430, 458, 481, 483, 495, 504, 505, 520, 542, 543, 619, 652, 715, 736, 860, 895, 901, 909, 928, 972, 984, 992, 998, 1008, 1014, 1101], "ζ = 1/2*": [-231, 65, 76, 107, 115, 120, 134, 142, 143, 153, 161, 162, 194, 197, 210, 228, 239, 246, 250, 256, 261, 292, 300, 301, 312, 316, 338, 353, 353, 368, 385, 388, 399, 427, 435, 453, 460, 479, 490, 503, 505, 519, 527, 557, 627, 655, 720, 730, 866, 899, 902, 909, 927, 959, 972, 985, 1001, 1005, 1019, 1112], "ζ = 1": [-314, 68, 106, 116, 116, 125, 131, 151, 152, 159, 171, 181, 183, 191, 214, 215, 235, 242, 251, 262, 268, 279, 291, 306, 311, 328, 338, 360, 363, 369, 393, 398, 406, 412, 430, 443, 461, 473, 486, 498, 502, 513, 523, 564, 634, 655, 722, 726, 884, 901, 902, 908, 915, 942, 961, 967, 995, 1007, 1033, 1121]}, "(0, 0, ζ)": {"ζ = 0": [-72, 0, 0, 0, 120, 127, 138, 140, 144, 163, 166, 168, 177, 180, 203, 216, 231, 254, 256, 266, 274, 281, 283, 302, 306, 319, 323, 343, 351, 363, 383, 395, 404, 426, 430, 458, 483, 485, 499, 503, 508, 525, 541, 571, 619, 652, 710, 737, 861, 876, 905, 926, 947, 981, 982, 992, 996, 1009, 1040, 1054], "ζ = 1/4*": [55, 58, 84, 119, 128, 137, 144, 150, 155, 169, 181, 184, 190, 195, 203, 210, 221, 249, 255, 260, 269, 283, 289, 302, 306, 317, 329, 333, 364, 374, 393, 396, 404, 418, 431, 454, 459, 476, 492, 512, 520, 525, 531, 571, 625, 652, 698, 721, 868, 890, 896, 934, 942, 979, 981, 988, 1009, 1017, 1035, 1049], "ζ = 1/2": [84, 97, 108, 115, 124, 137, 140, 144, 175, 179, 190, 199, 207, 208, 222, 223, 245, 249, 260, 263, 273, 277, 298, 301, 313, 314, 330, 338, 357, 376, 397, 406, 412, 419, 424, 424, 443, 455, 497, 501, 524, 525, 556, 562, 648, 655, 687, 690, 873, 892, 910, 916, 953, 977, 981, 984, 1022, 1028, 1033, 1033]}}, "density_of_states": {"bin_width_cm-1": 100, "percent_of_modes": [3, 18, 17, 14, 13, 8, 4, 2, 3, 11, 6, 0], "percent_imaginary": 1.5}, "mean_frequency_cm-1": null, "zero_point_energy_meV_per_atom": null, "vibrational_entropy_J_per_K_mol_atoms": null, "isochoric_heat_capacity_J_per_K_mol_atoms": null}, "structure": {"cell": {"a": 9.795, "b": 9.069, "c": 5.246, "beta": 106.13}, "sites": [["Ca", "2a", 0, 0.0016, 0], ["Fe", "2a", 0, 0.6129, 0], ["Fe", "2b", 0, 0.4415, 0.5], ["Fe", "2b", 0, 0.7994, 0.5], ["Si", "4c", 0.2042, 0.2898, 1.0015], ["Si", "4c", 0.2087, 0.1099, 0.51], ["O", "4c", 0.1185, 0.4378, 0.8825], ["O", "4c", 0.1195, 0.615, 0.4034], ["O", "4c", 0.1249, 0.7958, 0.9086], ["O", "4c", 0.138, 0.954, 0.4193], ["O", "4c", 0.1473, 0.221, 0.2477], ["O", "4c", 0.1507, 0.1669, 0.7597]], "relaxed_in": "r²SCAN+U (U = 2.5 eV on Fe)", "starting_structure": "a calculated one from the Materials Project"}, "ground_state": {"method": "r²SCAN+U", "program": "our DFT code", "energy_above_hull_meV_per_atom": 7, "magnetic_order": "antiferromagnetic"}, "notes_on_the_results": {"notes": ["There are imaginary modes at 5 of the 6 wavevectors that were calculated. The lowest calculated mode is 314i cm⁻¹ at the zone-boundary point q = (1, 0, 0). It has 80% of its kinetic energy on O. O moves furthest. So the crystal, as calculated, would distort at 0 K.", "The sums over the modes don't count as values, since they need every mode to be real. With every imaginary mode, which is 1.5% of all, taken as a real one of the same size, the sums over the zone give a mean frequency of 458 cm⁻¹, a zero-point energy of 85.2 meV per atom, and at 298 K an entropy of 16.1 and a heat capacity of 16.9 J/(K·mol of atoms). The lowest gap in the spectrum runs from 574 to 618 cm⁻¹.", "The forces are those of its calculated antiferromagnetic order at 0 K."]}, "run_times": {"this_property": ["Our DFT code, r²SCAN+U single point, 58 runs (40 atoms, 48 k-points, spin-polarised): 3.6 to 16 min each on 4 vCPUs, summing to 7.3 h.", "Our DFT code, r²SCAN+U single point, 174 runs (spin-polarised): from 65 s (40 atoms, 48 k-points) to 9.0 min (80 atoms, 24 k-points) on 16 vCPUs, summing to 9.8 h.", "Our DFT code, r²SCAN+U single point, 45 runs (spin-polarised): from 6 s (40 atoms, 48 k-points) to 12 s (80 atoms, 24 k-points) on one H100 GPU, summing to 7.0 min.", "Our DFT code, PBEsol+U single point, 3 runs (40 atoms, spin-polarised): from 64 s to 2.4 min (both of those: 24 k-points) on 4 vCPUs, summing to 5.5 min.", "Our DFT code, PBEsol+U search for the lowest filling of the orbitals (40 atoms, 6 k-points, spin-polarised, light settings): 2.6 min on 4 vCPUs (Intel Xeon Platinum 8488C).", "Our DFT code, PBEsol+U relaxation (40 atoms, 24 k-points, spin-polarised, 6 steps): 6 s on one H100 GPU.", "Our DFT code, PBEsol+U single point with band energies (40 atoms, 84 k-points, bands at 81 k-points, spin-polarised): 4.1 min on 4 vCPUs (AMD EPYC 9R45).", "Our DFT code, PBEsol+U single point with band energies (40 atoms, 84 k-points, bands at 25 k-points, spin-polarised): 41 s on 16 vCPUs (AMD EPYC).", "Our DFT code, PBEsol+U DFPT permittivity and Born charges with their ground state (40 atoms, 45 k-points, 96-point k-mesh for the field's response in a reduced basis, spin-polarised): 23 min on 16 vCPUs (Intel Xeon).", "phonopy, phonon spectrum and thermal properties from given force constants (20 atoms): 6 s on 4 vCPUs (AMD EPYC).", "phonopy, phonon density of states from given force constants (20 atoms): 3 s on 4 vCPUs (AMD EPYC).", "phonopy, phonon dispersion from given force constants (20 atoms): 2 s on 4 vCPUs (AMD EPYC).", "Together these used 193 vCPU-hours and 7.0 min of an H100."]}}